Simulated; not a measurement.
{"formula": "LaAsSe", "space_group": "P2_1/m", "property": "orbital make-up of the electronic states", "method": {"name": "r²SCAN+rVV10, with Löwdin's projections of the states", "program": "our DFT code", "known_error": "In our tests on 61 crystals, our DFT code and VASP agreed within 0.05 eV on a centre and 1 point on a share nine times in ten, but another choice of orbitals often changes a share by 10 to 60% of itself, and typically moves a centre by 0.1 eV, or by 0.3 for an early metal's d and 0.7 for a metal's p."}, "notes": ["Our DFT code projects the states on free atoms' orbitals, made orthogonal by Löwdin's method, and our own script averages over energy, so counts and shares are approximate.", "A shell's centre is the mean energy of the middle 80% of its filled states, over all its element's atoms, and its marks are the means around their 10% and 90% points. Its count includes its share of the bonds, so a formally empty shell has one too.", "Energies are from the Fermi level, and states are counted down to −12 eV, or −17 for La 5d, As 4s, As 4p and Se 4p. A shell may have gaps between its marks, so its centre is a mean and needn't be a level. Weight in a distant band can pull a mark far out, and the centre too.", "Densities of states are of both spins, and are converged to about 5%, except beside narrow peaks and in dips. Those at the Fermi level are averaged over about 0.1 eV, so beside a steep edge they take in its tail.", "The rest of the states lies in shells that aren't named, such as most elements' outer s, or in no orbital, as between the atoms. Most metals' empty p shells aren't projected on, so their neighbours' counts and shares take in part of that weight.", "The d shell of La is wide enough to take in part of the neighbours' states, so its weight in the filled states and at the Fermi level can be too high.", "The f shell of La is empty in the free atom, so its count is mixed in from other states, and its weight in the filled states and at the Fermi level depends much on the projection.", "These states are calculated without spin–orbit coupling, which would split Se 4p."], "caution": "The crystal's structure or ground state is in some doubt; see the notes after the results.", "structure": {"cell": {"a": 4.176, "b": 4.039, "c": 9.06, "beta": 91.11}, "sites": [["La", "2e", 0.2377, 0.25, 0.2826], ["As", "2e", 0.6913, 0.25, 0.0063], ["Se", "2e", 0.2553, 0.25, 0.6283]], "relaxed_in": "r²SCAN+rVV10", "starting_structure": "a calculated one, made by putting other elements into a structure from the Materials Project or the Crystallography Open Database and relaxing it with the learned potential PET-OMat"}, "values": {"filled_shells": {"La 5d": {"electrons_per_atom": 1.9, "centre_eV": null, "lower_mark_eV": null, "upper_mark_eV": -0.9}, "La 4f": {"electrons_per_atom": 0.2, "centre_eV": -1.6, "lower_mark_eV": -3.6, "upper_mark_eV": -0.5}, "As 4s": {"electrons_per_atom": 1.7, "centre_eV": -10.32, "lower_mark_eV": -12.4, "upper_mark_eV": -6.0}, "As 4p": {"electrons_per_atom": 3.4, "centre_eV": null, "lower_mark_eV": null, "upper_mark_eV": -0.7}, "Se 4p": {"electrons_per_atom": 4.6, "centre_eV": -2.32, "lower_mark_eV": -3.7, "upper_mark_eV": -1.1}}, "states_at_the_fermi_level_per_eV_per_atom": 0.013, "mean_states_per_eV_per_atom_in_ranges_from_the_fermi_level": {"−1.5 to 0 eV": 0.59, "−0.3 to 0 eV": 0.082, "0 to 0.3 eV": 0.013, "0 to 1.5 eV": 0.13}, "shares_at_the_fermi_level_percent": {"As 4p": 56, "Se 4p": 17, "As 4s": 9, "La 5d": 9, "La 4f": 6, "the rest": 3}, "states_at_the_fermi_level_per_eV_per_atom_of_its_element": {"La 5d": 0.004, "La 4f": 0.002, "As 4s": 0.004, "As 4p": 0.022, "Se 4p": 0.007}}, "ground_state": {"method": "r²SCAN+rVV10", "program": "our DFT code", "energy_above_hull_meV_per_atom": 13, "magnetic_order": "none"}, "notes_on_the_results": {"notes": ["Part of La 5d lies far down, among the s bands, which pull its lower mark down to −11.2 eV, and can pull its centre too, which comes out at −3.21 eV, so neither is given as a value.", "Part of As 4p lies far down, among the s bands, which pull its lower mark down to −6.9 eV, and can pull its centre too, which comes out at −2.52 eV, so neither is given as a value.", "Within 1.5 eV of the Fermi level the density of states, per eV and atom and averaged over about 0.1 eV, is highest (1.09) at the lower end of that range. Within 1.5 eV of the Fermi level it is lowest (0.006) at +0.05 eV.", "The remaining notes are on the crystal's structure and ground state.", "The crystal lies 13 meV per atom above another structure of this formula, one built by analogy with a form of CeAsSe, in space group Pnma."]}, "run_times": {"this_property": ["Our DFT code, r²SCAN+rVV10 single point with density of states (6 atoms, 196 k-points, 2,048-point k-mesh for the density of states): 27 s on 16 vCPUs (AMD EPYC)."]}}